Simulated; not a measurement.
{"formula": "NiRhZnIn", "space_group": "F-43m", "property": "optical response and colour of a metal", "method": {"name": "r²SCAN", "program": "dft", "known_error": "In our tests on 21 metals, its reflectance near 633 nm missed the measured one by 4 percentage points in the median, but by 19 to 28 in copper, TiN and AuAl₂, and in an earlier test by 38 in VN."}, "notes": ["The spectrum is that of independent particles, without local fields or spin–orbit coupling. The free electrons' damping isn't calculated, but taken as 0.1 eV. The transitions between bands are smeared by 0.1 eV, and their lifetimes, which would smooth peaks and dips, are left out.", "A reflectance is a flat surface's at normal incidence, and the colour is that of its mirror reflection in daylight. They and ε are means over polarisations. The film is free-standing and has that mean ε, and the sunlight is AM1.5G. The sphere is far smaller than the wavelength, and a value for a range is a mean over photon energy.", "These are the figures of the magnetic order that is given, and can change much with that order. The plasma energy and colour can be far off if the moments are false.", "The lowest plasmon is taken as the first energy at which ε₁ rises through zero with an ε₂ under 2, or under 5 if that zero is sharp. The strongest peak of energy loss can lie far higher. Over 8 eV ε₁ often grazes zero, so the plasmon can be many eV wide, and another zero could have counted. Its energy hasn't been tested against measurement."], "caution": "The crystal's structure or ground state is in some doubt; see the notes after the results.", "structure": {"cell": {"a": 6.111}, "sites": [["Ni", "4a", 0, 0, 0], ["Rh", "4b", 0.5, 0.5, 0.5], ["Zn", "4c", 0.25, 0.25, 0.25], ["In", "4d", 0.75, 0.75, 0.75]], "relaxed_in": "r²SCAN", "starting_structure": "a calculated one from the Open Quantum Materials Database"}, "values": {"unscreened_plasma_energy_of_free_electrons_eV": 5.63, "lowest_plasmon_eV": 12.98, "interband_onset_eV": null, "reflectance_percent": {"450 nm": 48, "550 nm": 52, "633 nm": 55, "650 nm": 55}, "permittivity_at_633_nm": {"ε1": -3.7, "ε2": 15}, "interband_ε2": {"0.5 eV": 34, "0.75 eV": 21, "1 eV": 17, "1.25 eV": 16, "1.5 eV": 18, "2 eV": 14, "3 eV": 7.2, "5 eV": 8.7}, "plasmonic_quality_−ε1/ε2_at_633_nm": 0.25, "colour_CIELAB": {"L*": 77, "a*": 0, "b*": 4, "C*": 4}, "sunlight_absorbed_by_an_opaque_piece_percent": 41, "daylight_through_a_10_nm_film_percent": 31, "absorption_of_a_small_sphere_in_water_um2_per_um3": {"400 to 700 nm": 24, "700 to 1350 nm": 7.1}, "mean_interband_ε2_from_800_to_2500_nm": 20}, "ground_state": {"method": "r²SCAN", "program": "dft", "energy_above_hull_meV_per_atom": 75, "magnetic_order": "ferromagnetic", "kind_of_order_is_decided_in_this_method": false}, "notes_on_the_results": {"notes": ["The mean ε₁ first rises through zero at 3.25 eV, but with an ε₂ of 6.0 that is too damped to count as a plasmon. The lowest zero that is sharp, or has little loss, is the plasmon at 12.98 eV.", "Up to 8 eV, the mean ε₂ of the transitions between bands has local peaks of 11 at 4.8 eV, 9.0 at 5.7 eV and 9.8 at 7.2 eV. It is already over 1 at 0.3 eV, the lowest energy that is looked at, so no onset is given. A clear window, in which it stays under 1 just above the plasmon, is looked for only where the plasmon lies under 5 eV.", "Between 0.5 and 5 eV, a small sphere of it in water absorbs with its most prominent peak at 3.16 eV, where its cross-section for each volume is 44 μm² per μm³ and ε is −0.60 + 6.4i. By 5 eV that cross-section has risen further, to 53. The sphere's plasmon needs ε₁ near −3.5 and a small ε₂.", "The remaining notes are on the crystal's structure and ground state.", "The magnetic order is undecided, since the lowest states are too close to rank with confidence. DFT often gives a metal weak moments that the real one lacks, so this one's may not be real."]}, "run_times": {"this_property": ["r²SCAN single point with independent-particle optics (4 atoms, 15×15×15 k-mesh, 61 bands, k·p interpolation between the k-points, spin-polarised): 79 s on 4 vCPUs (AMD EPYC)."]}}